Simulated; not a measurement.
{"formula": "K6SrBr8", "space_group": "Fm-3m", "property": "spin–orbit splittings at the band edges", "method": {"name": "r²SCAN with spin–orbit coupling", "program": "dft", "known_error": "In our tests on 11 semiconductors with no atom heavier than tellurium, r²SCAN's split-off energies were typically 5% under the measured ones (in Carrier and Wei, arXiv:cond-mat/0403409), while its gaps are usually too narrow, and its spin splittings have had only one test against measurement (Sakano et al., arXiv:1205.3005)."}, "notes": ["The bands, and so the gap, were made self-consistent with spin–orbit coupling, with no atom moved.", "The crystal has an inversion, which with time reversal keeps every level twofold, so no band's spins are split.", "The remaining notes are on the crystal's structure and ground state.", "The gap of a halide in r²SCAN+rVV10 is typically 25 to 35% too narrow, by our tests."], "values": {"r²SCAN_gap_without_the_coupling_eV": 5.28, "r²SCAN_gap_with_the_coupling_eV": 5.12, "valence_top_at": "Γ", "conduction_bottom_at": "Γ", "valence_spin_splitting_meV": 0, "valence_spin_splitting_coefficient_α_eV_Å": 0, "conduction_spin_splitting_meV": 0, "conduction_spin_splitting_coefficient_α_eV_Å": 0}, "structure": {"cell": {"a": 13.072}, "sites": [["K", "24d", 0, 0.25, 0.25], ["Sr", "4a", 0, 0, 0], ["Br", "8c", 0.25, 0.25, 0.25], ["Br", "24e", 0.2326, 0, 0]], "relaxed_in": "r²SCAN+rVV10", "starting_structure": "a calculated one from the Alexandria database"}, "ground_state": {"method": "r²SCAN+rVV10", "program": "dft", "energy_above_hull_meV_per_atom": 17, "magnetic_order": "none"}, "notes_on_the_results": {"notes": ["Without the coupling, the valence edge at Γ is a threefold level. With it, the second pair of levels there lies under 1 meV lower than the first, and the third 309 meV lower. The closest fit to one threefold level has a split-off energy of 309 meV. That doesn't count as a value, since without the coupling another level lies only 296 meV beyond it, and may be among those pairs.", "Without the coupling, the conduction edge isn't a threefold level that lies clear of the other bands, so it gets no split-off energy."]}, "run_times": {"this_property": ["r²SCAN single point, 2 runs (15 atoms): 4 s (16 k-points) and 11 s (4×4×4 k-mesh) on 4 vCPUs (AMD EPYC).", "r²SCAN single point with band energies, 2 runs (15 atoms, 16 k-points): 4 s (bands at 2 k-points) and 10 s (bands at 22 k-points) on 4 vCPUs (AMD EPYC).", "r²SCAN+SOC single point with band energies (15 atoms, 16 k-points, with a search for the band edges over many further k-points): 10 s on 16 vCPUs (AMD EPYC).", "Together these used 4.6 vCPU-minutes."]}}